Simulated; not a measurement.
{"formula": "LaBiOS2", "space_group": "P4/nmm", "property": "refractive index and optical absorption", "method": {"name": "r²SCAN+rVV10 by independent particles, moved to HSE06's gap, without excitons, local fields, phonons or spin–orbit coupling", "program": "dft", "known_error": "In our test on PbTe, whose gap spin–orbit coupling nearly closes, this method falsely made it a solar cell of 28% efficiency."}, "notes": ["The onsets share the error of HSE06's gap. In our tests on 56 compounds of Tl, Pb or Bi, HSE06 without spin–orbit coupling missed the measured gap by 0.5 eV on average, and was usually too wide.", "Coordinates of k are in the reciprocal axes of the conventional cell.", "The remaining notes are on the crystal's structure and ground state.", "The ground state's two gaps alone don't show whether spin–orbit coupling has inverted the bands.", "Without spin–orbit coupling, the gap in r²SCAN+rVV10 of a compound of Pb, Bi or Po can be far wider than the real one, as it is in PbTe and Bi₂Te₃.", "With spin–orbit coupling a gap in r²SCAN+rVV10 is usually too narrow, unless the bands are inverted, so it needn't be nearer the real one than the gap without."], "caution": "Some of these results are doubtful; see the notes after them.", "structure": {"origin_choice": 2, "cell": {"a": 4.031, "c": 13.976}, "sites": [["La", "2c", 0.25, 0.25, 0.0895], ["Bi", "2c", 0.25, 0.25, 0.6303], ["O", "2a", 0.75, 0.25, 0], ["S", "2c", 0.25, 0.25, 0.3902], ["S", "2c", 0.25, 0.25, 0.8084]], "relaxed_in": "r²SCAN+rVV10", "starting_structure": "a calculated one from the Materials Project"}, "values": {"refractive_index_at_long_wavelengths": 3.35, "electronic_permittivity": 11.2, "refractive_index_at_589_nm": 4.09, "refractive_index_at_589_nm_by_polarisation": {"across c": 4.53, "along c": 3.21}, "birefringence_at_long_wavelengths": 0.875, "birefringence_at_589_nm": 1.322, "abbe_number": null, "onset_of_direct_absorption_at_1_per_μm_eV": 1.24, "onset_above_band_gap_eV": 0.0, "onset_of_direct_absorption_at_10_per_μm_eV": 1.76, "direct_absorption_at_589_nm_per_μm": 33, "efficiency_of_an_ideal_solar_cell_0.5_μm_thick_by_direct_absorption_percent": 32.8}, "measured": ["The measured optical gap is 1 eV, from a Tauc plot that assumes a direct transition, at an unstated temperature, by diffuse reflectance, on a powder, taken here to be of the form with space group P4/nmm (Miura et al., arXiv:1508.01635, 2015).", "A measured optical gap includes the effect of vibrations, which usually narrow it, by as much as 1 eV in the widest gaps. The exciton's binding lowers it too, and only some calculations include that. It can lie above a calculated one where the gap is indirect or forbidden, or where it is read from a Tauc plot, which depends on the kind of transition that is assumed."], "ground_state": {"method": "r²SCAN+rVV10", "program": "dft", "energy_above_hull_meV_per_atom": 0, "magnetic_order": "none"}, "notes_on_the_results": {"notes": ["Spin–orbit coupling takes much of HSE06's gap, so this spectrum, which lacks it, may be far from the real one.", "Every transition is moved up by 0.22 eV, which makes the least direct gap 1.24 eV, as in HSE06. That is also its band gap.", "The transition across r²SCAN+rVV10's least direct gap, at a point near k = (0.47, 0, 0), is allowed: its Kane energy 2|p|²/m is 2.0 eV, as a mean over polarisations (2.9 across c and 0.00 along c).", "Some polarisation reaches 1 per μm at 1.24 eV, and at 2.05 eV all of them do, a spread of 0.81 eV. By axis, it is first reached at 1.24 eV across c and 2.05 eV along c.", "Up to 8 eV, the mean ε₂, smoothed, has peaks of 14 at 2.3 eV, 13 at 2.9 eV, 9.7 at 4.7 eV and 5.6 at 7.2 eV.", "Light of 589 nm lies above the direct gap, so the index there is the real part of a complex one, which we haven't tested and which can change fast with the wavelength. The mean index doesn't rise from 656 nm to 486, where it is 4.30 and 3.11, so it has no Abbe number.", "Sunlight (AM1.5G) offers 38.0 mA/cm² above the band gap of 1.24 eV, of which a film 500 nm thick on a mirror, with no reflection at its front, absorbs 37.8. With only the radiative loss of a perfect absorber with that gap, a film's efficiency would be 32.8%.", "Local fields would lower the index and the absorption most for light polarised perpendicular to its layers. In our tests on four layered semiconductors, that index less the one within the layers was 0.2 to 0.6 too high, so a large birefringence may be half the real one, and a small one many times too small or of the wrong sign. If p, d or f levels of Bi form a band edge, spin–orbit coupling mixes them, which can shrink the spread between polarisations. r²SCAN+rVV10 misplaces the f levels of La, so the transitions from or to them are unreliable.", "Spin–orbit coupling, which is left out, narrows the least direct gap by 0.56 eV, and may move the onsets by as much. A solar cell's efficiency could be far from this one.", "The remaining notes are on the crystal's structure and ground state.", "Learned potentials relaxed some other structures of this formula and put them higher, and DFT didn't calculate them, so one may still be lower."]}, "run_times": {"this_property": ["HSE06 single point with band energies (10 atoms, 98 k-points, bands at 1 k-point): 37 s on 16 vCPUs (AMD EPYC).", "r²SCAN+rVV10 single point with independent-particle optics, 2 runs (10 atoms, 72 k-points): 14 s (1 k-point for the optics, 39 empty bands) and 1.8 min (67 empty bands) on 4 vCPUs (AMD EPYC).", "Together these used 18 vCPU-minutes."]}}